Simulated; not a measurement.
{"formula": "AgZnVO4", "space_group": "I-4", "property": "point defect", "of": {"defect": "Ag vacancy"}, "method": {"name": "HSE06 supercell at one k-point, with the atoms held where r²SCAN left them after a search in PBEsol, and corrected for its size", "program": "VASP 6.6.1, with our DFT code for the band gap and the permittivities, and pydefect 0.10.1 for the correction", "known_error": "This sort of defect wasn't checked systematically, but donors' levels deeper than 0.1 eV were 0.3 eV from measured ones on average, and anion vacancies' 0.5 eV; it binds localised holes less deeply than our study in r²SCAN, by up to 2 eV in the widest gaps."}, "notes": ["Charges from +1 to −1 were calculated, in a supercell of 56 atoms whose images lie 10.2 Å apart. There, at one mean-value k-point, away from Γ, VASP relaxed eight defect structures with PBEsol, and then, with r²SCAN, the best at each charge that the defect held. A relaxation stops, often at its first step in the second functional, once it is predicted to gain under 4 meV more in the first or 8 meV in the second, and that gain is counted. One that runs out of steps may have up to 50 meV left. The size correction (after Kumagai and Oba) uses a static permittivity of 7.2 to 9.7 by axis.", "In such a compound of V, HSE06's gap may be too wide as well as too narrow, and the levels' depths err with it.", "The remaining notes are on the crystal's structure and ground state.", "r²SCAN puts Cu's and Ag's filled d levels too high, so such a compound's gap is typically 0.8 to 1.5 eV too narrow, and can close."], "values": {"host_band_gap_eV": 3.77, "stable_charges": [0, -1], "further_charges_may_be_stable": true, "transition_levels": [{"charges": "0/-1", "above_valence_band_eV": 0.77, "below_conduction_band_eV": 3.0}]}, "structure": {"cell": {"a": 5.113, "c": 8.162}, "sites": [["Ag", "2a", 0, 0, 0], ["Zn", "2b", 0, 0, 0.5], ["V", "2c", 0, 0.5, 0.25], ["O", "8g", 0.1582, 0.2746, 0.3704]], "relaxed_in": "r²SCAN", "starting_structure": "a calculated one from the Alexandria database"}, "ground_state": {"method": "r²SCAN", "program": "our DFT code", "energy_above_hull_meV_per_atom": 19, "magnetic_order": "none"}, "notes_on_the_results": {"notes": ["VASP then ran HSE06 on two of the defect's structures and on the perfect cell, with the atoms held. Those are the states that were stable in r²SCAN or might become so, and the hybrid hasn't tested any other charge. The valence-band top is the perfect cell's highest level, moved by r²SCAN's step from its k-point to the true top, and the gap of 3.8 eV is HSE06's by our DFT code.", "As the Fermi level rises through the gap, the defect's charge goes from 0 to −1. (0/−1) lies 0.77 eV above the valence-band top and 3.00 eV below the conduction-band bottom. No positive state was found to be stable in the gap (but no starting structure put a second hole into the first one's distortion).", "Counting from the valence-band top, the study from r²SCAN's energies, in the same gap, has (0/−1) at 1.23 eV. That study's energy at a charge of 0 isn't plain r²SCAN's, whose self-interaction tends to spread a carrier. The trapped hole's energy is taken from its orbital, as calculated in the same structure without that carrier.", "At a charge of −1, its 4 nearest O (at first 2.35 Å away) move about 0.1 Å outwards. At a charge of 0, with one unpaired electron and 41% of the atoms' spin on one Ag, its 4 nearest O (at first 2.35 Å away) move by up to 0.6 Å outwards.", "With self-interaction taken out, the study in r²SCAN traps a hole 1.23 eV from the valence-band top, at a charge of 0. Methods can differ by half an eV or more on such a carrier, even on one structure."]}, "run_times": {"this_property": ["Our DFT code, r²SCAN single point (7 atoms, 5×5×5 k-mesh): 8 s on 4 vCPUs (Intel Xeon).", "Our DFT code, HSE06 single point with band energies (7 atoms, 5×5×5 k-mesh, bands at 3 k-points): 27 s on 16 vCPUs (AMD EPYC).", "Our DFT code, r²SCAN single point with band energies (7 atoms, 6×6×6 k-mesh, bands at 4 k-points): 11 s on 4 vCPUs (Intel Xeon).", "Our DFT code, r²SCAN DFPT Γ-point phonons, permittivity and Born charges with their ground state (7 atoms, 128 k-points, further k-points of its own for the field's response): 17 s on 16 vCPUs (AMD EPYC).", "pydefect, finite-size charge corrections, 11 runs: 1 to 4 s each on 4 vCPUs, summing to 25 s.", "Its runs, timed or not, include those on the perfect crystal, and the semilocal search for the defect's structures."]}}